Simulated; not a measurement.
{"material": "amorphous SiO₂/largely crystalline HfO₂ with an oxide layer of 50% Nb and 50% Y", "family": "dipole layers between amorphous silica and largely crystalline hafnia", "design": {"dopant": "Nb", "codopant": "Y", "share": 50}, "added_cations_1e14_per_cm2": {"Nb": 3.63, "Y": 3.63}, "method": "Learned potentials made this structure. NEP89 quenched the two films, and PET-MAD relaxed them, and then, with every mass set to 25 u, melted the middle of the stack at 5000 K, held it at 3200 K for 4.5 ps, cooled it to 1400 K in 9 ps and then to 100 K, and relaxed it. r²SCAN at 500 eV (PAW, Γ point, dipole correction) then relaxed it for up to 12 steps, towards 0.12 eV/Å. Atoms tagged 0 stayed where the potentials put them, and those tagged 2 moved as one body. The undoped stacks' and crystalline oxides' values were calculated beforehand in the DFT code, with the same PAW files. A threshold shift is the vacuum step of a blank, which is the same stack with a layer of HfO₂, less this stack's.", "check_against_measurements": "This method missed its check: for six elements, differences between mean shifts were 0.32 V off, where 0.25 was allowed and predicting no change gives 0.44. That supports a large change's direction, and not its size. The other quantities are unchecked. No measured shift was compared for Nb. Measured with Y alone, in other stacks: −0.14 V for 0.1 nm of its oxide, and −0.22 V for 0.7 nm (Zheng et al., IEEE Transactions on Electron Devices, 2022).", "limits": "There is no silicon channel, gate metal or fixed charge, and the layer was put at the interface by hand. The potentials have no explicit long-range electrostatics. PET-MAD's energies favour large dipoles more than r²SCAN's do, so it probably exaggerates differences between layers. The slab's free faces can set its gap. The melt's height is fixed by an assumed volume for each oxide, which the added thickness mostly repeats.", "note": "This is one small glass. Its step scatters from glass to glass by 0.6 to 1.2 V, depending on the layer, so only the mean of many is a prediction. A state's shares are as the DFT code divides it among the atoms, and another division would give other shares.", "zero_of_the_shifts": "The blank only adds HfO₂ to HfO₂, which should shift nothing, yet its vacuum step lies 0.26 ± 0.05 V from that of the stack with no layer, for an unknown cause. So the zero of these shifts is unsure by about that much, and those from the blank were mostly more negative than the measured ones. This layer's mean shift is negative from the blank and positive from the stack with no layer, so the calculation doesn't show which way it moves a threshold.", "threshold_shift_of_all_cells_V": {"mean": -0.158, "standard_error": 0.061, "cells": 126, "mean_from_the_stack_with_no_layer": 0.104}, "r2SCAN": {"vacuum_step_hafnia_less_silica_eV": -1.338, "slab_gap_eV": 3.708, "highest_filled_state_shares": {"O": 0.96, "Si": 0.01, "Hf": 0.02, "Y": 0.0, "Nb": 0.01}, "lowest_empty_state_shares": {"O": 0.34, "Si": 0.01, "Hf": 0.02, "Y": 0.03, "Nb": 0.6}, "threshold_shift_V": -0.484, "largest_force_left_eV_per_angstrom": 0.643, "dopants": {"Nb": {"effective_coordination_number": 4.57, "oxygen_bond_angstrom": 1.908, "share_of_its_oxygens_on_Si": 0.45, "share_of_its_oxygens_on_Hf": 0.5}, "Y": {"effective_coordination_number": 5.78, "oxygen_bond_angstrom": 2.292, "share_of_its_oxygens_on_Si": 0.2, "share_of_its_oxygens_on_Hf": 0.65}}, "Si_O_Si_bridges": 41, "oxygens_on_one_Si": 14, "O_O_bonds": 0}, "structure_from_the_learned_potentials": {"cell_angstrom": [10.5, 10.5, 29.0], "elements": "O O Si O O O O O O Si Si Si Si O O Si O Si O O O Si Si O O Si O O Si O O O O Si O Si Si O O Si O O O O O O O O Si O O O Si O O O O Si Si Si Si O Si Si O O O O O Si O O Hf O O Hf O Hf Hf O O O Hf Hf O O Hf O Hf O Hf O O O Hf O Hf O O O O O Hf O O O O O O O O O O O O O O O O Hf O O Hf Hf O O O Hf O O Hf Hf O O O Hf O O Hf Hf O Hf Hf Hf O O O O Y Nb O Y Y O O O Nb O O Nb Y O O O O O O Nb", "tags": "110010010100100011101110111010101001111001101001011001010110000100111010212121212121211122222212111112212222111211112111111211222211222212212122111111111111111111111111", "positions_angstrom": [[0.089, 3.812, 13.902], [4.242, 8.69, 9.628], [0.344, 5.976, 5.963], [9.718, 9.804, 5.152], [9.186, 0.808, 14.08], [4.152, 6.838, 7.65], [7.251, 0.693, 5.036], [8.096, 3.877, 14.384], [0.529, 8.757, 7.27], [6.913, 10.209, 11.121], [0.458, 9.596, 8.642], [3.5, 6.407, 6.223], [4.901, 4.077, 11.699], [6.832, 5.11, 6.513], [0.654, 3.058, 7.695], [5.507, 4.121, 6.381], [6.713, 10.343, 9.52], [9.422, 8.837, 10.919], [7.459, 5.269, 8.825], [6.113, 8.684, 7.656], [2.298, 2.349, 12.621], [6.211, 4.189, 9.171], [10.44, 6.664, 12.482], [4.323, 5.068, 5.766], [10.256, 9.865, 11.855], [3.034, 9.394, 10.476], [9.842, 2.028, 16.647], [5.189, 3.599, 7.889], [2.775, 2.012, 11.081], [5.562, 2.706, 5.509], [6.148, 3.762, 12.647], [8.28, 10.356, 7.239], [7.688, 1.087, 11.514], [6.818, 10.139, 7.922], [4.544, 0.043, 5.12], [0.44, 2.095, 8.996], [6.53, 1.868, 19.355], [5.616, 9.91, 12.056], [9.562, 9.261, 9.376], [5.759, 1.071, 5.673], [3.595, 9.379, 7.27], [3.222, 8.831, 12.003], [7.005, 2.934, 9.834], [9.48, 6.137, 6.893], [3.782, 4.771, 12.724], [8.721, 3.647, 7.243], [3.735, 7.748, 5.261], [1.644, 9.114, 9.679], [0.486, 8.895, 5.636], [9.487, 2.112, 9.71], [10.016, 7.355, 11.092], [1.92, 6.02, 6.441], [4.563, 8.34, 8.074], [9.926, 9.352, 15.538], [1.916, 9.595, 5.191], [5.36, 4.913, 10.362], [0.292, 7.362, 5.067], [4.581, 8.972, 12.93], [8.25, 2.411, 10.736], [8.717, 0.44, 5.768], [3.476, 9.358, 5.642], [0.119, 4.393, 5.484], [10.071, 3.192, 6.478], [9.129, 4.195, 13.229], [9.642, 1.796, 5.766], [0.574, 0.648, 8.266], [3.135, 0.494, 10.688], [1.586, 2.467, 10.071], [9.176, 5.803, 13.004], [8.234, 5.179, 7.38], [7.876, 8.922, 11.373], [5.866, 0.78, 7.269], [6.572, 5.84, 22.438], [6.485, 3.063, 20.469], [4.823, 6.954, 22.146], [4.787, 4.235, 19.87], [6.571, 4.467, 23.91], [10.163, 1.458, 18.592], [1.325, 3.177, 23.538], [4.64, 5.522, 18.274], [3.074, 4.468, 23.908], [6.494, 8.331, 19.722], [8.323, 8.427, 23.533], [3.087, 1.415, 18.42], [1.326, 9.682, 21.951], [5.154, 2.228, 18.565], [8.336, 4.064, 19.92], [10.27, 6.032, 16.518], [3.072, 5.84, 22.435], [3.072, 9.717, 23.91], [10.073, 0.594, 22.434], [10.073, 4.47, 23.91], [3.073, 2.027, 23.964], [6.573, 7.277, 23.962], [1.267, 9.275, 19.806], [1.324, 4.431, 21.954], [9.991, 6.588, 18.524], [7.088, 1.958, 15.798], [2.258, 3.149, 15.078], [3.18, 8.183, 19.74], [3.428, 0.967, 16.476], [8.321, 4.432, 21.955], [8.323, 3.176, 23.537], [1.13, 7.873, 18.175], [10.073, 2.029, 23.962], [3.072, 7.276, 23.96], [4.823, 1.705, 22.147], [10.073, 7.28, 23.961], [10.056, 0.222, 20.299], [5.488, 4.496, 15.522], [4.15, 2.83, 10.957], [8.321, 9.681, 21.95], [6.558, 5.519, 20.252], [10.139, 2.985, 19.958], [8.39, 5.165, 18.29], [3.206, 0.281, 20.215], [8.322, 6.956, 22.146], [10.092, 5.483, 20.281], [8.471, 7.832, 18.182], [8.539, 0.59, 16.006], [5.606, 7.633, 16.43], [1.341, 0.182, 18.402], [3.101, 1.385, 14.583], [6.573, 0.591, 22.437], [1.592, 0.067, 14.131], [3.049, 5.514, 20.318], [10.072, 9.72, 23.903], [1.324, 8.427, 23.534], [4.823, 9.678, 21.952], [1.324, 1.708, 22.147], [8.414, 9.286, 19.643], [1.41, 4.047, 19.863], [4.824, 4.429, 21.952], [6.574, 2.027, 23.963], [6.574, 9.718, 23.908], [4.824, 8.424, 23.536], [3.146, 2.989, 19.898], [8.323, 1.708, 22.146], [3.073, 0.591, 22.438], [2.905, 6.657, 18.391], [1.323, 6.957, 22.145], [4.812, 9.366, 19.911], [10.072, 5.842, 22.438], [4.824, 3.176, 23.536], [8.881, 3.424, 11.828], [6.751, 9.959, 15.942], [8.798, 10.452, 18.02], [6.526, 0.408, 20.121], [0.946, 7.579, 15.75], [5.095, 9.394, 16.188], [5.058, 7.552, 13.454], [0.516, 3.9, 16.251], [6.676, 6.594, 18.246], [1.426, 5.26, 18.26], [0.34, 7.824, 13.571], [1.133, 5.579, 12.208], [10.42, 9.973, 13.77], [2.107, 5.655, 14.725], [1.429, 2.681, 18.124], [6.298, 3.151, 14.588], [4.332, 6.221, 14.939], [4.68, 9.902, 17.991], [4.879, 1.97, 14.073], [7.997, 2.271, 18.774], [3.076, 7.346, 16.493], [10.061, 8.189, 20.089], [4.226, 9.772, 14.391], [1.979, 4.328, 13.386]]}, "structure_after_r2SCAN": {"cell_angstrom": [10.5, 10.5, 29.0], "elements": "O O Si O O O O O O Si Si Si Si O O Si O Si O O O Si Si O O Si O O Si O O O O Si O Si Si O O Si O O O O O O O O Si O O O Si O O O O Si Si Si Si O Si Si O O O O O Si O O Hf O O Hf O Hf Hf O O O Hf Hf O O Hf O Hf O Hf O O O Hf O Hf O O O O O Hf O O O O O O O O O O O O O O O O Hf O O Hf Hf O O O Hf O O Hf Hf O O O Hf O O Hf Hf O Hf Hf Hf O O O O Y Nb O Y Y O O O Nb O O Nb Y O O O O O O Nb", "tags": "110010010100100011101110111010101001111001101001011001010110000100111010212121212121211122222212111112212222111211112111111211222211222212212122111111111111111111111111", "positions_angstrom": [[0.03, 3.64, 13.672], [4.252, 8.644, 9.624], [0.344, 5.976, 5.963], [9.718, 9.804, 5.152], [8.782, 0.215, 13.872], [4.152, 6.838, 7.65], [7.251, 0.693, 5.036], [8.21, 3.626, 14.418], [0.529, 8.757, 7.27], [6.909, 10.151, 11.102], [0.458, 9.596, 8.642], [3.5, 6.407, 6.223], [4.947, 3.983, 11.718], [6.832, 5.11, 6.513], [0.654, 3.058, 7.695], [5.507, 4.121, 6.381], [6.685, 10.316, 9.514], [9.39, 8.724, 10.828], [7.46, 5.252, 8.826], [6.113, 8.684, 7.656], [2.309, 2.272, 12.51], [6.231, 4.15, 9.153], [10.355, 6.501, 12.324], [4.323, 5.068, 5.766], [10.288, 9.69, 11.757], [3.022, 9.318, 10.439], [9.592, 1.443, 16.427], [5.189, 3.599, 7.889], [2.859, 1.941, 11.007], [5.562, 2.706, 5.509], [6.176, 3.747, 12.726], [8.28, 10.356, 7.239], [7.683, 1.035, 11.458], [6.818, 10.139, 7.922], [4.544, 0.043, 5.12], [0.489, 2.091, 8.984], [6.316, 1.219, 19.116], [5.611, 9.838, 12.046], [9.539, 9.23, 9.316], [5.759, 1.071, 5.673], [3.595, 9.379, 7.27], [3.213, 8.681, 11.935], [7.028, 2.847, 9.71], [9.48, 6.137, 6.893], [3.779, 4.7, 12.652], [8.721, 3.647, 7.243], [3.735, 7.748, 5.261], [1.635, 9.069, 9.653], [0.486, 8.895, 5.636], [9.561, 2.085, 9.736], [9.897, 7.197, 10.945], [1.92, 6.02, 6.441], [4.563, 8.34, 8.074], [9.875, 9.009, 15.419], [1.916, 9.595, 5.191], [5.417, 4.832, 10.395], [0.292, 7.362, 5.067], [4.474, 9.04, 12.92], [8.24, 2.338, 10.65], [8.717, 0.44, 5.768], [3.476, 9.358, 5.642], [0.119, 4.393, 5.484], [10.071, 3.192, 6.478], [9.043, 4.093, 13.137], [9.642, 1.796, 5.766], [0.574, 0.648, 8.266], [3.173, 0.404, 10.68], [1.715, 2.441, 9.975], [9.082, 5.702, 12.944], [8.234, 5.179, 7.38], [7.856, 8.852, 11.324], [5.866, 0.78, 7.269], [6.368, 5.127, 22.135], [6.296, 2.372, 20.259], [4.62, 6.241, 21.844], [4.592, 3.555, 19.572], [6.367, 3.754, 23.607], [9.956, 0.805, 18.348], [1.121, 2.464, 23.235], [4.397, 4.882, 17.996], [2.87, 3.755, 23.606], [6.253, 7.658, 19.398], [8.12, 7.714, 23.231], [2.836, 0.811, 18.245], [1.122, 8.969, 21.648], [4.948, 1.648, 18.344], [8.131, 3.395, 19.608], [10.119, 5.61, 16.189], [2.868, 5.127, 22.133], [2.869, 9.004, 23.607], [9.869, -0.119, 22.131], [9.869, 3.757, 23.608], [2.87, 1.314, 23.662], [6.37, 6.564, 23.66], [1.057, 8.636, 19.53], [1.121, 3.718, 21.651], [9.804, 5.964, 18.244], [6.973, 1.636, 15.633], [2.045, 3.096, 14.974], [2.976, 7.52, 19.494], [3.147, 0.747, 16.316], [8.118, 3.719, 21.652], [8.12, 2.463, 23.235], [0.948, 7.253, 17.93], [9.87, 1.315, 23.659], [2.868, 6.563, 23.658], [4.62, 0.992, 21.845], [9.87, 6.566, 23.659], [9.858, -0.469, 20.009], [5.786, 4.49, 15.673], [4.279, 2.692, 10.968], [8.118, 8.968, 21.647], [6.405, 4.794, 19.842], [9.905, 2.298, 19.742], [8.361, 4.41, 17.905], [2.954, -0.407, 19.975], [8.119, 6.243, 21.844], [9.888, 4.81, 19.992], [8.232, 7.124, 17.893], [8.28, 0.051, 15.82], [5.542, 7.209, 16.331], [1.136, -0.469, 18.115], [2.962, 1.323, 14.508], [6.369, -0.122, 22.135], [1.281, 0.212, 14.064], [2.827, 4.854, 20.015], [9.869, 9.007, 23.601], [1.12, 7.714, 23.231], [4.619, 8.965, 21.65], [1.121, 0.995, 21.844], [8.158, 8.576, 19.342], [1.163, 3.403, 19.558], [4.62, 3.716, 21.649], [6.37, 1.314, 23.661], [6.37, 9.005, 23.606], [4.62, 7.711, 23.234], [2.919, 2.348, 19.671], [8.119, 0.994, 21.844], [2.869, -0.122, 22.135], [2.715, 6.021, 18.159], [1.119, 6.244, 21.843], [4.611, 8.704, 19.577], [9.868, 5.129, 22.135], [4.62, 2.462, 23.233], [8.744, 3.409, 11.73], [6.393, 9.647, 15.732], [8.549, 9.786, 17.758], [6.297, -0.266, 19.819], [0.829, 7.215, 15.602], [4.819, 8.868, 15.899], [4.927, 7.783, 13.879], [0.055, 3.424, 15.992], [6.512, 5.776, 17.732], [1.19, 4.652, 17.958], [0.309, 7.647, 13.403], [1.025, 5.404, 12.022], [10.326, 9.722, 13.68], [2.091, 5.587, 14.469], [1.157, 2.05, 17.93], [6.319, 3.026, 14.646], [4.303, 5.904, 14.815], [4.326, 9.391, 17.688], [4.693, 2.204, 14.18], [7.764, 1.613, 18.491], [3.022, 7.014, 16.34], [9.838, 7.516, 19.787], [3.988, 9.938, 14.207], [1.896, 4.203, 13.258]]}, "run_times": ["melt and quench of 2 cells with the learned potential PET-MAD, 64 runs (168 atoms): 2,430 to 6,181 s each on 4 vCPUs (AMD EPYC, Intel Xeon).", "r²SCAN relaxation, 128 runs (168 atoms): 105 to 1,023 s each on 16 vCPUs (AMD EPYC, Intel Xeon).", "HSE06 single point, 4 runs (168 atoms): 433 to 1,474 s each on 16 vCPUs (AMD EPYC, Intel Xeon)."]}